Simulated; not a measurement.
{"formula": "CuScOS", "space_group": "P222_1", "property": "spin–orbit splittings at the band edges", "method": {"name": "r²SCAN with spin–orbit coupling", "program": "dft", "known_error": "In our tests on 11 semiconductors with no atom heavier than tellurium, r²SCAN's split-off energies were typically 5% under the measured ones (in Carrier and Wei, arXiv:cond-mat/0403409), while its gaps are usually too narrow, and its spin splittings have had only one test against measurement (Sakano et al., arXiv:1205.3005)."}, "notes": ["The bands, and so the gap, were made self-consistent with spin–orbit coupling, with no atom moved.", "Coordinates of k are in the reciprocal axes of the conventional cell.", "The remaining notes are on the crystal's structure and ground state.", "r²SCAN puts Cu's and Ag's filled d levels too high, so such a compound's gap is typically 0.6 to 1.1 eV too narrow, and can close."], "values": {"r²SCAN_gap_without_the_coupling_eV": 1.63, "r²SCAN_gap_with_the_coupling_eV": 1.62, "valence_top_at": "near k = (0.5, 0, 0.48)", "conduction_bottom_at": "Γ", "valence_spin_splitting_meV": 12, "valence_spin_splitting_coefficient_α_eV_Å": 0.23, "conduction_spin_splitting_meV": 0, "conduction_spin_splitting_coefficient_α_eV_Å": "under 0.05"}, "structure": {"cell": {"a": 5.293, "b": 9.958, "c": 5.292}, "sites": [["Cu", "2a", 0.277, 0, 0], ["Cu", "2c", 0, 0.1954, 0.25], ["Sc", "2c", 0, 0.5963, 0.25], ["Sc", "2d", 0.5, 0.4037, 0.25], ["O", "2b", 0.2481, 0.5, 0], ["O", "2b", 0.7488, 0.5, 0], ["S", "4e", 0.2822, 0.2129, 0.9685]], "relaxed_in": "r²SCAN", "starting_structure": "a calculated one from the Open Quantum Materials Database"}, "ground_state": {"method": "r²SCAN", "program": "dft", "energy_above_hull_meV_per_atom": 123, "magnetic_order": "none"}, "notes_on_the_results": {"notes": ["Without the coupling, neither edge is a threefold level that lies clear of the other bands, so no split-off energy is given.", "Spins at the valence edge: the band's two branches lie 12 meV apart. The edge lies 0.025 Å⁻¹ from the zone-boundary point k = (0.5, 0, 0.5), where time reversal makes them meet, and 3.6 meV higher than the band there. Near that point they part by 2αk, with a linear coefficient α of 0.23 eV Å along [0 0 1] and next to nothing across it. The spins keep mostly to one axis, along [0 0 1]. Their component along it makes up 100% of their squared length, with each direction of k weighted by its splitting squared. Rashba's pattern makes up 0% of the spins' squared length, with the same weights.", "Spins at the conduction edge: the band's two branches lie within 1 meV of each other. Near Γ they have no splitting that is linear in k, or one with a coefficient under 0.05 eV Å.", "The remaining notes are on the crystal's structure and ground state.", "The crystal's relaxation began in space group P2_1 with 16 atoms in the primitive cell, and ended within 0.03 Å of the higher symmetry of space group P222_1."]}, "run_times": {"this_property": ["r²SCAN+SOC single point with band energies (16 atoms, 36 k-points, with a search for the band edges over many further k-points): 4.5 min on 16 vCPUs (Intel Xeon)."]}}